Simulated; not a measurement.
{"formula": "Ag2GaAlS4", "space_group": "I-4", "property": "point defect", "of": {"defect": "Sr on Ag's site", "site": ["Ag", "2c", 0, 0.5, 0.25]}, "method": {"name": "HSE06 supercell at one k-point, with the atoms held where r²SCAN left them after a search in PBEsol, and corrected for its size", "program": "VASP 6.6.1, with our DFT code for the band gap and the permittivities, and pydefect 0.10.1 for the correction", "known_error": "Twenty donors' levels were 0.13 eV from measured ones on average, but the eight deeper than 0.1 eV were 0.3 off and the worst 1.2."}, "notes": ["Charges from +1 to −1 were calculated, in a supercell of 48 atoms whose images lie 10.5 Å apart. There, at one mean-value k-point, away from Γ, VASP relaxed eleven defect structures with PBEsol, and then, with r²SCAN, the best at each charge that the defect held. A relaxation stops, often at its first step in the second functional, once it is predicted to gain under 4 meV more in the first or 8 meV in the second, and that gain is counted. One that runs out of steps may have up to 50 meV left. The size correction (after Kumagai and Oba) uses a static permittivity of 8.2 to 8.3 by axis. Of two sites it is on the one that is lowest at a charge of +1, by 0.02 eV in PBEsol. Its other charges were started only there, and on another site its levels may differ.", "Only the nearest neighbours are listed, so longer bonds may be left out.", "The remaining notes are on the crystal's structure and ground state.", "r²SCAN puts Cu's and Ag's filled d levels too high, so such a compound's gap is typically 0.6 to 1.1 eV too narrow, and can close."], "caution": "Some of these results are doubtful; see the notes after them.", "values": {"host_band_gap_eV": 2.71, "stable_charges": [1, 0], "transition_levels": [{"charges": "+1/0", "above_valence_band_eV": 2.66, "below_conduction_band_eV": 0.04, "kind": "shallow donor"}]}, "structure": {"cell": {"a": 5.745, "c": 10.36}, "sites": [["Ag", "2a", 0, 0, 0], ["Ag", "2c", 0, 0.5, 0.25], ["Ga", "2b", 0, 0, 0.5], ["Al", "2d", 0, 0.5, 0.75], ["S", "8g", 0.2078, 0.2514, 0.6262]], "relaxed_in": "r²SCAN", "starting_structure": "a calculated one from the Open Quantum Materials Database"}, "ground_state": {"method": "r²SCAN", "program": "our DFT code", "energy_above_hull_meV_per_atom": 1, "magnetic_order": "none"}, "notes_on_the_results": {"notes": ["VASP then ran HSE06 on three of the defect's structures and on the perfect cell, with the atoms held. Those are the states that were stable in r²SCAN or might become so, and the hybrid hasn't tested any other charge. The valence-band top is the perfect cell's highest level, moved by r²SCAN's step from its k-point to the true top, and the gap of 2.7 eV is HSE06's by our DFT code.", "As the Fermi level rises through the gap, the defect's charge goes from +1 to 0. (+1/0) is shallow: no deeper state of its electron was found, and a hydrogen-like model with a calculated band mass of 0.22 free-electron masses binds it by roughly 0.045 eV. No negative state was found to be stable in the gap (though the crossing (+1/−1) lies only 0.27 eV inside the conduction band).", "Counting from the valence-band top, the study from r²SCAN's energies, in the same gap, has (+1/0) shallow, about 0.045 eV from the conduction-band bottom by a hydrogen-like model.", "At a charge of +1, it has 4 S at 2.80 Å, where Ag had 4 S at 2.56 Å.", "In HSE06 some of the charge is in a band at a charge of 0, so that state is left out.", "At a charge of −1 the extra electrons spread widely from each of the search's usual starting structures that settled in PBEsol, whose conduction band lies too low. So four distorted starting structures were relaxed again at a k-point where that band lies 0.49 eV higher. The lowest structure that kept those electrons localised was relaxed in r²SCAN at the usual k-point, and kept them there too.", "These further numbers aren't settled. A state at a charge of 0 isn't counted, since some of the charge is in a band. If it is counted, then by HSE06's own states, at +1, 0 and −1, (+1/0) lies 0.52 eV inside the conduction band. The energy of so spread an electron depends on the cell. At its one k-point, the perfect crystal's lowest empty level lies 0.88 eV above the conduction-band bottom, and the electron gains up to 0.13 eV by exchange with itself.", "A shallow level's depth isn't the hybrid's own, since the model takes its mass and permittivity from the study in r²SCAN. HSE06 often makes so wide a gap too narrow, by a few tenths of an eV or, in the widest, by over 2 eV, so levels may lie further from one edge or both than is given, and one just inside the true gap may be missed."]}, "run_times": {"this_property": ["Our DFT code, r²SCAN single point (8 atoms, 4×4×4 k-mesh): 5 s on 4 vCPUs (Intel Xeon 6975P-C).", "Our DFT code, HSE06 single point with band energies (8 atoms, 4×4×4 k-mesh, bands at 2 k-points): 46 s on 16 vCPUs (AMD EPYC).", "Our DFT code, r²SCAN single point with band energies (8 atoms, 5×5×5 k-mesh, bands at 4 k-points): 10 s on 4 vCPUs (AMD EPYC).", "Our DFT code, r²SCAN DFPT Γ-point phonons, permittivity and Born charges with their ground state (8 atoms, 5×5×5 k-mesh, further k-points of its own for the field's response): 37 s on 16 vCPUs (AMD EPYC).", "pydefect, finite-size charge corrections, 16 runs: 2 to 4 s each on 4 vCPUs, summing to 41 s.", "Its runs, timed or not, include those on the perfect crystal, and the semilocal search for the defect's structures."]}}